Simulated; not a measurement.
{"formula": "CsRb2Np3O12", "space_group": "R-3m", "property": "Bader charges", "method": {"name": "r²SCAN, with Bader's analysis of the density", "program": "our DFT code", "known_error": "In our tests on over 100 crystals, our DFT code's and VASP's mean charges of an element differed by 0.01 e in the median, and by about 0.3 e at most, in perchlorates, where our DFT code's match a calculation with all the electrons."}, "notes": ["Sites are numbered by element in the order of the structure's list, and are given only where an element's atoms differ by 0.05 e or more.", "A Bader charge is not an oxidation state: in a salt it's usually smaller, and in an alloy it also counts how the atoms share the space.", "Our own script averages the atoms' charges, and gives any maximum of the density on a bond between two like atoms of a non-metal or metalloid to those atoms.", "The values leave out spin–orbit coupling.", "The remaining notes are on the crystal's structure and ground state.", "Where empty 5f levels set the gap, that in r²SCAN can be far narrower than a hybrid functional's, and we haven't tested it against measurement.", "With spin–orbit coupling a gap in r²SCAN is usually too narrow, so it needn't be nearer the real one than the gap without."], "structure": {"cell": {"a": 7.967, "c": 18.624}, "sites": [["Cs", "3a", 0, 0, 0], ["Rb", "6c", 0, 0, 0.3891], ["Np", "9d", 0.5, 0, 0.5], ["O", "18h", 0.1287, 0.8713, 0.1446], ["O", "18h", 0.1319, 0.8681, 0.7397]], "relaxed_in": "r²SCAN", "starting_structure": "a calculated one from the Alexandria database"}, "values": {"mean_charges_e": {"Cs": 0.88, "Rb": 0.92, "Np": 2.96, "O": -0.97}, "charges_of_unlike_sites_e": {"O1": -1.05, "O2": -0.88}, "mean_basin_volumes_Å3": {"Cs": 31.4, "Rb": 30.6, "Np": 13.4, "O": 16.9}}, "ground_state": {"method": "r²SCAN", "program": "our DFT code", "energy_above_hull_meV_per_atom": 53, "magnetic_order": "none"}, "run_times": {"this_property": ["Our DFT code, r²SCAN single point with Bader charges (18 atoms, 5×5×5 k-mesh): 63 s on 4 vCPUs (Intel Xeon)."]}}